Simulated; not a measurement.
{"formula": "Ba3SrY2Sb2O12", "space_group": "R3", "property": "Mössbauer parameters", "of": {"nucleus": "121Sb"}, "method": {"name": "r²SCAN", "program": "dft", "known_error": "In our tests its isomer shifts missed 16 measured ones by 0.5 mm/s on average, and its quadrupole couplings missed 83 measured ones of various elements, three of them Sb's, by 10% in the median."}, "notes": ["The parameters are for atoms at rest. Velocities are for the γ ray of 37.13 keV. The coupling is eQVzz, for the ground level's tabulated quadrupole moment Q of −543 mb (Stone, IAEA, INDC(NDS)-0833, 2021). A site's number counts its element's sites in the structure's order.", "The isomer shift is against InSb, from the density at the nucleus by a straight line that is fitted to the measured shifts of 16 sites. In our tests that line put InSb itself at +0.47 mm/s, and not at zero. How well it ranks similar crystals hasn't been tested.", "Spin–orbit coupling is left out, which can move the gradients at and beside Sb. In our tests it moved some heavy elements' by next to nothing, and Bi's in Bi₂Se₃ by over half.", "The remaining notes are on the crystal's structure and ground state.", "The gap in r²SCAN is typically 20 to 30% too narrow, by our tests."], "values": {"sites": {"Sb1": {"isomer_shift_mm_per_s": 8.4, "quadrupole_coupling_mm_per_s": -0.23, "Vzz_1e21_V_per_m2": 0.52, "asymmetry": 0.0, "Vzz_axis": "along c"}, "Sb2": {"isomer_shift_mm_per_s": 8.43, "quadrupole_coupling_mm_per_s": 0.1, "Vzz_1e21_V_per_m2": -0.23, "asymmetry": 0.01, "Vzz_axis": "along c"}}, "mean_isomer_shift_mm_per_s": 8.41}, "structure": {"cell": {"a": 5.944, "c": 28.988}, "sites": [["Ba", "3a", 0, 0, 0], ["Ba", "3a", 0, 0, 0.2497], ["Ba", "3a", 0, 0, 0.4997], ["Sr", "3a", 0, 0, 0.7484], ["Y", "3a", 0, 0, 0.3754], ["Y", "3a", 0, 0, 0.874], ["Sb", "3a", 0, 0, 0.1241], ["Sb", "3a", 0, 0, 0.6252], ["O", "9b", 0.0187, 0.5349, 0.2522], ["O", "9b", 0.0213, 0.5629, 0.7515], ["O", "9b", 0.1404, 0.3517, 0.8301], ["O", "9b", 0.1499, 0.3545, 0.3319]], "relaxed_in": "r²SCAN", "starting_structure": "a calculated one from the Materials Project"}, "ground_state": {"method": "r²SCAN", "program": "dft", "energy_above_hull_meV_per_atom": 9, "magnetic_order": "none"}, "notes_on_the_results": {"notes": ["By Löwdin's projections, Sb1's valence shell holds 0.94 s and 1.80 p electrons, of which the p orbital along the axis of Vzz holds 0.60 electrons, and the two across it 0.60 each on average; Sb2's valence shell holds 0.94 s and 1.80 p electrons, of which the p orbital along the axis of Vzz holds 0.60 electrons, and the two across it 0.60 each on average. These counts move charge from anions to cations, so they compare only between sites with like neighbours, and to about 0.03 electron. In our tests an imbalance of under 0.2 electron followed the gradient poorly. In a few test crystals an s electron was worth about −19 mm/s of shift, and a p electron +1.", "The remaining notes are on the crystal's structure and ground state.", "The crystal's relaxation began in space group P1 with 20 atoms in the primitive cell, and ended within 0.03 Å of the higher symmetry of space group R3."]}, "run_times": {"this_property": ["r²SCAN single point with electric field gradients (20 atoms, 140 k-points): 21 s on 16 vCPUs (AMD EPYC).", "r²SCAN single point (20 atoms, 140 k-points): 35 s on 16 vCPUs (AMD EPYC).", "Together these used 15 vCPU-minutes."]}}